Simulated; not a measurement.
{"series": "on α-cristobalite SiO₂(101) with 4.9 single silanols per nm²: first GaEt₃ binds at O–H and loses Et as C₂H₆; and in this step HY replaces the grafted group's Et with Y, releasing C₂H₆", "what_changes": "the molecule HY", "about": "These values are gathered from the members' own records, and the series may have further members that aren't given here. A pair of members is compared in the methods that have both. The methods disagree on it if two put it in opposite orders, each by more than any stated margin, and it's otherwise too close to tell if one is within that margin. Signs are counted likewise. A percentage is null where the mean size is within the margin. Agreement between methods doesn't show that they're right.", "quantities": [{"quantity": "the barrier from the lowest earlier minimum on the surface to the saddle, in eV", "methods_and_checks": ["Plane-wave PAW DFT on slabs in the DFT code, with no zero-point terms. A learned potential proposed the structures, r²SCAN+rVV10 converged them, and any other method is a single point on those. This sort of step missed our check against measurements. Against 4 measured apparent activation energies, of silanes with silica's OH and of water with Al–CH₃, with zero-point terms added, r²SCAN+rVV10 was off by 0.27 eV on average (31% of their mean size), and too low in 2. On the same structures the error was 0.26 eV (30%) in HSE06-D3(BJ), 0.28 eV (33%) in rev-vdW-DF2, 0.48 eV (56%) in RPBE. Of 5 differences over 0.3 eV between those cases, r²SCAN+rVV10 had the right sign in 3, and was off by 0.45 eV (55%) on average. One reference was measured in supercritical CO₂, and one is our slope through two measured rates. No barrier of a metal precursor, or on a nitride, was checked. As a rough test of energies, one molecule's ligand exchanges in r²SCAN+rVV10 released this share of a whole cycle's measured heat, which includes the film's condensation: 72% for Al₂O₃. RPBE has no dispersion term, so can put a state that dispersion binds, as it does a large adsorbed molecule, far too high. The methods' agreement is therefore also counted without it. A value “on a cluster” is a hybrid's on the slab, corrected to the named method on a cluster that is cut from it, and so isn't independent of that hybrid's."], "members": [{"member": "H₂O", "r²SCAN+rVV10": 1.14, "CCSD(T) on a cluster": 1.41, "HSE06-D3(BJ)": 1.24, "rev-vdW-DF2": 1.1, "RPBE": 1.21, "ωB97M-V": 1.4}, {"member": "NH₃", "r²SCAN+rVV10": 1.15, "CCSD(T) on a cluster": 1.4, "HSE06-D3(BJ)": 1.27, "rev-vdW-DF2": 1.14, "RPBE": 1.34, "ωB97M-V": 1.37}], "agreement": {"margin": 0.03, "all methods but CCSD(T) on a cluster and RPBE": {"on_each_member's_sign": {"agree": 2, "disagree": 0}, "on_each_pair's_order": {"agree": 0, "disagree": 0, "too_close_to_tell": 1}}, "all methods": {"on_each_member's_sign": {"agree": 2, "disagree": 0}, "on_each_pair's_order": {"agree": 0, "disagree": 0, "too_close_to_tell": 1}}, "HSE06-D3(BJ) against r²SCAN+rVV10": {"on_each_member's_sign": {"agree": 2, "disagree": 0}, "on_each_pair's_order": {"agree": 0, "disagree": 0, "too_close_to_tell": 1}, "mean_difference": 0.11, "mean_absolute_difference_as_percent_of_the_mean_size": 9.6, "mean_absolute_difference_in_changes_between_members_as_percent_of_their_mean_size": null}, "rev-vdW-DF2 against r²SCAN+rVV10": {"on_each_member's_sign": {"agree": 2, "disagree": 0}, "on_each_pair's_order": {"agree": 0, "disagree": 0, "too_close_to_tell": 1}, "mean_difference": -0.025, "mean_absolute_difference_as_percent_of_the_mean_size": 2.2, "mean_absolute_difference_in_changes_between_members_as_percent_of_their_mean_size": null}, "ωB97M-V against r²SCAN+rVV10": {"on_each_member's_sign": {"agree": 2, "disagree": 0}, "on_each_pair's_order": {"agree": 0, "disagree": 0, "too_close_to_tell": 1}, "mean_difference": 0.24, "mean_absolute_difference_as_percent_of_the_mean_size": 21.0, "mean_absolute_difference_in_changes_between_members_as_percent_of_their_mean_size": null}, "CCSD(T) on a cluster against r²SCAN+rVV10": {"on_each_member's_sign": {"agree": 2, "disagree": 0}, "on_each_pair's_order": {"agree": 0, "disagree": 0, "too_close_to_tell": 1}, "mean_difference": 0.26, "mean_absolute_difference_as_percent_of_the_mean_size": 22.7, "mean_absolute_difference_in_changes_between_members_as_percent_of_their_mean_size": null}, "RPBE against r²SCAN+rVV10": {"on_each_member's_sign": {"agree": 2, "disagree": 0}, "on_each_pair's_order": {"agree": 0, "disagree": 0, "too_close_to_tell": 1}, "mean_difference": 0.13, "mean_absolute_difference_as_percent_of_the_mean_size": 11.4, "mean_absolute_difference_in_changes_between_members_as_percent_of_their_mean_size": null}}}, {"quantity": "the largest rise on the whole way from the reactants to the products, any desorption included, in eV", "methods_and_checks": ["Plane-wave PAW DFT on slabs in the DFT code, with no zero-point terms. A learned potential proposed the structures, r²SCAN+rVV10 converged them, and any other method is a single point on those. This sort of step missed our check against measurements. Against 4 measured apparent activation energies, of silanes with silica's OH and of water with Al–CH₃, with zero-point terms added, r²SCAN+rVV10 was off by 0.27 eV on average (31% of their mean size), and too low in 2. On the same structures the error was 0.26 eV (30%) in HSE06-D3(BJ), 0.28 eV (33%) in rev-vdW-DF2, 0.48 eV (56%) in RPBE. Of 5 differences over 0.3 eV between those cases, r²SCAN+rVV10 had the right sign in 3, and was off by 0.45 eV (55%) on average. One reference was measured in supercritical CO₂, and one is our slope through two measured rates. No barrier of a metal precursor, or on a nitride, was checked. As a rough test of energies, one molecule's ligand exchanges in r²SCAN+rVV10 released this share of a whole cycle's measured heat, which includes the film's condensation: 72% for Al₂O₃. RPBE has no dispersion term, so can put a state that dispersion binds, as it does a large adsorbed molecule, far too high. The methods' agreement is therefore also counted without it. A value “on a cluster” is a hybrid's on the slab, corrected to the named method on a cluster that is cut from it, and so isn't independent of that hybrid's."], "members": [{"member": "H₂O", "r²SCAN+rVV10": 1.14, "CCSD(T) on a cluster": 1.41, "HSE06-D3(BJ)": 1.24, "rev-vdW-DF2": 1.1, "RPBE": 1.21, "ωB97M-V": 1.4}, {"member": "NH₃", "r²SCAN+rVV10": 1.15, "CCSD(T) on a cluster": 1.4, "HSE06-D3(BJ)": 1.27, "rev-vdW-DF2": 1.14, "RPBE": 1.34, "ωB97M-V": 1.37}], "agreement": {"margin": 0.03, "all methods but CCSD(T) on a cluster and RPBE": {"on_each_member's_sign": {"agree": 2, "disagree": 0}, "on_each_pair's_order": {"agree": 0, "disagree": 0, "too_close_to_tell": 1}}, "all methods": {"on_each_member's_sign": {"agree": 2, "disagree": 0}, "on_each_pair's_order": {"agree": 0, "disagree": 0, "too_close_to_tell": 1}}, "HSE06-D3(BJ) against r²SCAN+rVV10": {"on_each_member's_sign": {"agree": 2, "disagree": 0}, "on_each_pair's_order": {"agree": 0, "disagree": 0, "too_close_to_tell": 1}, "mean_difference": 0.11, "mean_absolute_difference_as_percent_of_the_mean_size": 9.6, "mean_absolute_difference_in_changes_between_members_as_percent_of_their_mean_size": null}, "rev-vdW-DF2 against r²SCAN+rVV10": {"on_each_member's_sign": {"agree": 2, "disagree": 0}, "on_each_pair's_order": {"agree": 0, "disagree": 0, "too_close_to_tell": 1}, "mean_difference": -0.025, "mean_absolute_difference_as_percent_of_the_mean_size": 2.2, "mean_absolute_difference_in_changes_between_members_as_percent_of_their_mean_size": null}, "ωB97M-V against r²SCAN+rVV10": {"on_each_member's_sign": {"agree": 2, "disagree": 0}, "on_each_pair's_order": {"agree": 0, "disagree": 0, "too_close_to_tell": 1}, "mean_difference": 0.24, "mean_absolute_difference_as_percent_of_the_mean_size": 21.0, "mean_absolute_difference_in_changes_between_members_as_percent_of_their_mean_size": null}, "CCSD(T) on a cluster against r²SCAN+rVV10": {"on_each_member's_sign": {"agree": 2, "disagree": 0}, "on_each_pair's_order": {"agree": 0, "disagree": 0, "too_close_to_tell": 1}, "mean_difference": 0.26, "mean_absolute_difference_as_percent_of_the_mean_size": 22.7, "mean_absolute_difference_in_changes_between_members_as_percent_of_their_mean_size": null}, "RPBE against r²SCAN+rVV10": {"on_each_member's_sign": {"agree": 2, "disagree": 0}, "on_each_pair's_order": {"agree": 0, "disagree": 0, "too_close_to_tell": 1}, "mean_difference": 0.13, "mean_absolute_difference_as_percent_of_the_mean_size": 11.4, "mean_absolute_difference_in_changes_between_members_as_percent_of_their_mean_size": null}}}, {"quantity": "the saddle's energy from the gas, in eV", "methods_and_checks": ["Plane-wave PAW DFT on slabs in the DFT code, with no zero-point terms. A learned potential proposed the structures, r²SCAN+rVV10 converged them, and any other method is a single point on those. This sort of step missed our check against measurements. Against 4 measured apparent activation energies, of silanes with silica's OH and of water with Al–CH₃, with zero-point terms added, r²SCAN+rVV10 was off by 0.27 eV on average (31% of their mean size), and too low in 2. On the same structures the error was 0.26 eV (30%) in HSE06-D3(BJ), 0.28 eV (33%) in rev-vdW-DF2, 0.48 eV (56%) in RPBE. Of 5 differences over 0.3 eV between those cases, r²SCAN+rVV10 had the right sign in 3, and was off by 0.45 eV (55%) on average. One reference was measured in supercritical CO₂, and one is our slope through two measured rates. No barrier of a metal precursor, or on a nitride, was checked. As a rough test of energies, one molecule's ligand exchanges in r²SCAN+rVV10 released this share of a whole cycle's measured heat, which includes the film's condensation: 72% for Al₂O₃. RPBE has no dispersion term, so can put a state that dispersion binds, as it does a large adsorbed molecule, far too high. The methods' agreement is therefore also counted without it. A value “on a cluster” is a hybrid's on the slab, corrected to the named method on a cluster that is cut from it, and so isn't independent of that hybrid's."], "members": [{"member": "H₂O", "r²SCAN+rVV10": 0.22, "CCSD(T) on a cluster": 0.56, "HSE06-D3(BJ)": 0.34, "rev-vdW-DF2": 0.31, "RPBE": 0.63, "ωB97M-V": 0.56}, {"member": "NH₃", "r²SCAN+rVV10": 0.15, "CCSD(T) on a cluster": 0.41, "HSE06-D3(BJ)": 0.24, "rev-vdW-DF2": 0.22, "RPBE": 0.61, "ωB97M-V": 0.42}], "agreement": {"margin": 0.03, "all methods but CCSD(T) on a cluster and RPBE": {"on_each_member's_sign": {"agree": 2, "disagree": 0}, "on_each_pair's_order": {"agree": 1, "disagree": 0}}, "all methods": {"on_each_member's_sign": {"agree": 2, "disagree": 0}, "on_each_pair's_order": {"agree": 0, "disagree": 0, "too_close_to_tell": 1}}, "HSE06-D3(BJ) against r²SCAN+rVV10": {"on_each_member's_sign": {"agree": 2, "disagree": 0}, "on_each_pair's_order": {"agree": 1, "disagree": 0}, "mean_difference": 0.105, "mean_absolute_difference_as_percent_of_the_mean_size": 56.8, "mean_absolute_difference_in_changes_between_members_as_percent_of_their_mean_size": 42.9}, "rev-vdW-DF2 against r²SCAN+rVV10": {"on_each_member's_sign": {"agree": 2, "disagree": 0}, "on_each_pair's_order": {"agree": 1, "disagree": 0}, "mean_difference": 0.08, "mean_absolute_difference_as_percent_of_the_mean_size": 43.2, "mean_absolute_difference_in_changes_between_members_as_percent_of_their_mean_size": 28.6}, "ωB97M-V against r²SCAN+rVV10": {"on_each_member's_sign": {"agree": 2, "disagree": 0}, "on_each_pair's_order": {"agree": 1, "disagree": 0}, "mean_difference": 0.305, "mean_absolute_difference_as_percent_of_the_mean_size": 164.9, "mean_absolute_difference_in_changes_between_members_as_percent_of_their_mean_size": 100.0}, "CCSD(T) on a cluster against r²SCAN+rVV10": {"on_each_member's_sign": {"agree": 2, "disagree": 0}, "on_each_pair's_order": {"agree": 1, "disagree": 0}, "mean_difference": 0.3, "mean_absolute_difference_as_percent_of_the_mean_size": 162.2, "mean_absolute_difference_in_changes_between_members_as_percent_of_their_mean_size": 114.3}, "RPBE against r²SCAN+rVV10": {"on_each_member's_sign": {"agree": 2, "disagree": 0}, "on_each_pair's_order": {"agree": 0, "disagree": 0, "too_close_to_tell": 1}, "mean_difference": 0.435, "mean_absolute_difference_as_percent_of_the_mean_size": 235.1, "mean_absolute_difference_in_changes_between_members_as_percent_of_their_mean_size": 71.4}}}, {"quantity": "the adsorption energy, in eV", "methods_and_checks": ["Plane-wave PAW DFT on slabs in the DFT code, with no zero-point terms. A learned potential proposed the structures, r²SCAN+rVV10 converged them, and any other method is a single point on those. This sort of step missed our check against measurements. Against 4 measured apparent activation energies, of silanes with silica's OH and of water with Al–CH₃, with zero-point terms added, r²SCAN+rVV10 was off by 0.27 eV on average (31% of their mean size), and too low in 2. On the same structures the error was 0.26 eV (30%) in HSE06-D3(BJ), 0.28 eV (33%) in rev-vdW-DF2, 0.48 eV (56%) in RPBE. Of 5 differences over 0.3 eV between those cases, r²SCAN+rVV10 had the right sign in 3, and was off by 0.45 eV (55%) on average. One reference was measured in supercritical CO₂, and one is our slope through two measured rates. No barrier of a metal precursor, or on a nitride, was checked. As a rough test of energies, one molecule's ligand exchanges in r²SCAN+rVV10 released this share of a whole cycle's measured heat, which includes the film's condensation: 72% for Al₂O₃. RPBE has no dispersion term, so can put a state that dispersion binds, as it does a large adsorbed molecule, far too high. The methods' agreement is therefore also counted without it. A value “on a cluster” is a hybrid's on the slab, corrected to the named method on a cluster that is cut from it, and so isn't independent of that hybrid's."], "members": [{"member": "H₂O", "note": "In its adsorbed state a bond of the surface's own has already changed.", "r²SCAN+rVV10": -0.91, "CCSD(T) on a cluster": -0.85, "HSE06-D3(BJ)": -0.9, "rev-vdW-DF2": -0.79, "RPBE": -0.58, "ωB97M-V": -0.84}, {"member": "NH₃", "note": "In its adsorbed state a bond of the surface's own has already changed.", "r²SCAN+rVV10": -1.01, "CCSD(T) on a cluster": -0.99, "HSE06-D3(BJ)": -1.03, "rev-vdW-DF2": -0.92, "RPBE": -0.73, "ωB97M-V": -0.95}], "agreement": {"margin": 0.03, "all methods but CCSD(T) on a cluster and RPBE": {"on_each_member's_sign": {"agree": 2, "disagree": 0}, "on_each_pair's_order": {"agree": 1, "disagree": 0}}, "all methods": {"on_each_member's_sign": {"agree": 2, "disagree": 0}, "on_each_pair's_order": {"agree": 1, "disagree": 0}}, "HSE06-D3(BJ) against r²SCAN+rVV10": {"on_each_member's_sign": {"agree": 2, "disagree": 0}, "on_each_pair's_order": {"agree": 1, "disagree": 0}, "mean_difference": -0.005, "mean_absolute_difference_as_percent_of_the_mean_size": 1.6, "mean_absolute_difference_in_changes_between_members_as_percent_of_their_mean_size": 30.0}, "rev-vdW-DF2 against r²SCAN+rVV10": {"on_each_member's_sign": {"agree": 2, "disagree": 0}, "on_each_pair's_order": {"agree": 1, "disagree": 0}, "mean_difference": 0.105, "mean_absolute_difference_as_percent_of_the_mean_size": 10.9, "mean_absolute_difference_in_changes_between_members_as_percent_of_their_mean_size": 30.0}, "ωB97M-V against r²SCAN+rVV10": {"on_each_member's_sign": {"agree": 2, "disagree": 0}, "on_each_pair's_order": {"agree": 1, "disagree": 0}, "mean_difference": 0.065, "mean_absolute_difference_as_percent_of_the_mean_size": 6.8, "mean_absolute_difference_in_changes_between_members_as_percent_of_their_mean_size": 10.0}, "CCSD(T) on a cluster against r²SCAN+rVV10": {"on_each_member's_sign": {"agree": 2, "disagree": 0}, "on_each_pair's_order": {"agree": 1, "disagree": 0}, "mean_difference": 0.04, "mean_absolute_difference_as_percent_of_the_mean_size": 4.2, "mean_absolute_difference_in_changes_between_members_as_percent_of_their_mean_size": 40.0}, "RPBE against r²SCAN+rVV10": {"on_each_member's_sign": {"agree": 2, "disagree": 0}, "on_each_pair's_order": {"agree": 1, "disagree": 0}, "mean_difference": 0.305, "mean_absolute_difference_as_percent_of_the_mean_size": 31.8, "mean_absolute_difference_in_changes_between_members_as_percent_of_their_mean_size": 50.0}}}, {"quantity": "the reaction energy, in eV", "methods_and_checks": ["Plane-wave PAW DFT on slabs in the DFT code, with no zero-point terms. A learned potential proposed the structures, r²SCAN+rVV10 converged them, and any other method is a single point on those. This sort of step missed our check against measurements. Against 4 measured apparent activation energies, of silanes with silica's OH and of water with Al–CH₃, with zero-point terms added, r²SCAN+rVV10 was off by 0.27 eV on average (31% of their mean size), and too low in 2. On the same structures the error was 0.26 eV (30%) in HSE06-D3(BJ), 0.28 eV (33%) in rev-vdW-DF2, 0.48 eV (56%) in RPBE. Of 5 differences over 0.3 eV between those cases, r²SCAN+rVV10 had the right sign in 3, and was off by 0.45 eV (55%) on average. One reference was measured in supercritical CO₂, and one is our slope through two measured rates. No barrier of a metal precursor, or on a nitride, was checked. As a rough test of energies, one molecule's ligand exchanges in r²SCAN+rVV10 released this share of a whole cycle's measured heat, which includes the film's condensation: 72% for Al₂O₃. RPBE has no dispersion term, so can put a state that dispersion binds, as it does a large adsorbed molecule, far too high. The methods' agreement is therefore also counted without it. A value “on a cluster” is a hybrid's on the slab, corrected to the named method on a cluster that is cut from it, and so isn't independent of that hybrid's."], "members": [{"member": "H₂O", "r²SCAN+rVV10": -1.19, "HSE06-D3(BJ)": -1.1, "rev-vdW-DF2": -1.1, "RPBE": -1.32, "ωB97M-V": -1.09}, {"member": "NH₃", "r²SCAN+rVV10": -0.85, "HSE06-D3(BJ)": -0.79, "rev-vdW-DF2": -0.78, "RPBE": -0.91, "ωB97M-V": -0.72}], "agreement": {"margin": 0.03, "all methods but RPBE": {"on_each_member's_sign": {"agree": 2, "disagree": 0}, "on_each_pair's_order": {"agree": 1, "disagree": 0}}, "all methods": {"on_each_member's_sign": {"agree": 2, "disagree": 0}, "on_each_pair's_order": {"agree": 1, "disagree": 0}}, "HSE06-D3(BJ) against r²SCAN+rVV10": {"on_each_member's_sign": {"agree": 2, "disagree": 0}, "on_each_pair's_order": {"agree": 1, "disagree": 0}, "mean_difference": 0.075, "mean_absolute_difference_as_percent_of_the_mean_size": 7.4, "mean_absolute_difference_in_changes_between_members_as_percent_of_their_mean_size": 8.8}, "rev-vdW-DF2 against r²SCAN+rVV10": {"on_each_member's_sign": {"agree": 2, "disagree": 0}, "on_each_pair's_order": {"agree": 1, "disagree": 0}, "mean_difference": 0.08, "mean_absolute_difference_as_percent_of_the_mean_size": 7.8, "mean_absolute_difference_in_changes_between_members_as_percent_of_their_mean_size": 5.9}, "ωB97M-V against r²SCAN+rVV10": {"on_each_member's_sign": {"agree": 2, "disagree": 0}, "on_each_pair's_order": {"agree": 1, "disagree": 0}, "mean_difference": 0.115, "mean_absolute_difference_as_percent_of_the_mean_size": 11.3, "mean_absolute_difference_in_changes_between_members_as_percent_of_their_mean_size": 8.8}, "RPBE against r²SCAN+rVV10": {"on_each_member's_sign": {"agree": 2, "disagree": 0}, "on_each_pair's_order": {"agree": 1, "disagree": 0}, "mean_difference": -0.095, "mean_absolute_difference_as_percent_of_the_mean_size": 9.3, "mean_absolute_difference_in_changes_between_members_as_percent_of_their_mean_size": 20.6}}}]}